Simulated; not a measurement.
{"formula": "Tl2BaNbBr8", "space_group": "P2/m", "property": "magnetic ground state among collinear orders", "method": {"name": "r²SCAN+rVV10", "program": "dft", "known_error": "On insulators without a U in our tests, it told rightly whether a magnet has a net moment or is an antiferromagnet in 124 of 135, missed measured ordered moments by 0.4 μB on average, and gave an order to 9 of 22 that really have none. Its competing phases and elements may have used any of our builds. Put on one zero, their energies agreed within 0.13 meV per atom in nine of ten, but about one magnetic run in fifty ended in another state."}, "notes": ["The moments are spins alone, and a site's is that within a sphere whose radius is about 0.4 of its atom's shortest bond. That holds only a third to three quarters of a 4d or 5d ion's spin.", "The values with spin–orbit coupling rest on a further run, with no atom moved and the spins started along c. All the others leave it out.", "Without a U, the gap in r²SCAN+rVV10 of a compound with moments on an open d shell can be several times too narrow."], "caution": "Some of these results are doubtful; see the notes after them.", "structure": {"cell": {"a": 6.235, "b": 9.147, "c": 8.035, "beta": 112.1}, "sites": [["Tl", "2i", 0, 0.2543, 0], ["Ba", "1g", 0.5, 0, 0.5], ["Nb", "1h", 0.5, 0.5, 0.5], ["Br", "2m", -0.0388, 0, 0.2474], ["Br", "2n", 0.0741, 0.5, 0.3182], ["Br", "4o", 0.4513, 0.2969, 0.716]], "relaxed_in": "r²SCAN+rVV10", "starting_structure": "a calculated one from the Alexandria database"}, "values": {"magnetic_order": "antiferromagnetic", "kind_of_order_is_decided_in_this_method": true, "net_moment_μB_per_formula_unit": 0.0, "site_moments_μB": {"Nb": [0.7, -0.7]}, "with_spin_orbit": {"sizes_of_spin_moments_μB": {"Nb": 0.7}}, "without_it_on_the_same_k_points": {"sizes_of_spin_moments_μB": {"Nb": 0.7}}, "list_of_orders": [{"order": "the ground state's order (spins opposed in none of the Nb–Nb pairs at 6.24 Å, all at 8.03 Å and all at 9.15 Å)", "energy_meV_per_magnetic_atom": -1.4}, {"order": "spins opposed in all of the Nb–Nb pairs at 6.24 Å, all at 8.03 Å and all at 9.15 Å", "energy_meV_per_magnetic_atom": -1.2}, {"order": "spins opposed in all of the Nb–Nb pairs at 6.24 Å, none at 8.03 Å and all at 9.15 Å", "energy_meV_per_magnetic_atom": -0.9}, {"order": "spins opposed in none of the Nb–Nb pairs at 6.24 Å, all at 8.03 Å and none at 9.15 Å", "energy_meV_per_magnetic_atom": -0.8}, {"order": "parallel spins", "energy_meV_per_magnetic_atom": 0}]}, "ground_state": {"method": "r²SCAN+rVV10", "program": "dft", "energy_above_hull_meV_per_atom": 93}, "notes_on_the_results": {"notes": ["By their coarse meshes of k-points, the list's energies can be several meV off.", "The crystal's relaxation moved far from the starting structure.", "Spins are parallel out to 6.24 Å, and opposed in all of the Nb–Nb pairs at 8.03 Å and in all at 8.11 Å. The spins form alternating (011) layers, 5.8 Å apart. With its spins parallel, the net moment is 1.00 μB per formula unit, which counts the spin outside the spheres too.", "This is the lowest state found from 13 collinear starts. The list's distances and energies, per Nb, are from rougher runs with fewer k-points, on the structure relaxed from parallel spins. With the full k-points, and relaxed only where that promised a gain, this state lies 1.4 meV per Nb below parallel spins. Relaxing this order promised next to no gain, so its structure is the one to which the parallel start relaxed. The list leaves out further states, from −0.6 up."]}}